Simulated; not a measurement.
{"formula": "Ca2PdAg6", "space_group": "C2/m", "property": "orbital make-up of the electronic states", "method": {"name": "r²SCAN, with Löwdin's projections of the states", "program": "our DFT code", "known_error": "In our tests on 61 crystals, our DFT code and VASP agreed within 0.05 eV on a centre and 1 point on a share nine times in ten, but another choice of orbitals often changes a share by 10 to 60% of itself, and typically moves a centre by 0.1 eV, or by 0.3 for an early metal's d and 0.7 for a metal's p."}, "notes": ["Our DFT code projects the states on free atoms' orbitals, made orthogonal by Löwdin's method, and our own script averages over energy, so counts and shares are approximate.", "A shell's centre is the mean energy of the middle 80% of its filled states, over all its element's atoms, and its marks are the means around their 10% and 90% points. Its count includes its share of the bonds, so a formally empty shell has one too.", "Energies are from the Fermi level, and states are counted down to −12 eV. A shell may have gaps between its marks, so its centre is a mean and needn't be a level. Weight in a distant band can pull a mark far out, and the centre too.", "Densities of states are of both spins, and are converged to about 5%, except beside narrow peaks and in dips. Those at the Fermi level are averaged over about 0.1 eV, so beside a steep edge they take in its tail.", "The empty d shell of Ca is projected on for the shares, and not for the counts.", "The d shell of Ca is wide enough to take in part of the neighbours' states, so its weight at the Fermi level can be too high."], "caution": "Some of these results are doubtful; see the notes after them.", "values": {"filled_shells": {"Pd 4d": {"electrons_per_atom": 9.7, "centre_eV": -2.81, "lower_mark_eV": -4.4, "upper_mark_eV": -2.0}, "Ag 4d": {"electrons_per_atom": 9.9, "centre_eV": -4.87, "lower_mark_eV": -5.9, "upper_mark_eV": -3.7}}, "states_at_the_fermi_level_per_eV_per_atom": 0.33, "mean_states_per_eV_per_atom_in_ranges_from_the_fermi_level": {"−1.5 to 0 eV": 0.3, "−0.3 to 0 eV": 0.31, "0 to 0.3 eV": 0.34, "0 to 1.5 eV": 0.38}, "shares_at_the_fermi_level_percent": {"Ca 3d": 24, "Ag 4d": 7, "Pd 4d": 5, "the rest": 64}, "states_at_the_fermi_level_per_eV_per_atom_of_its_element": {"Ca 3d": 0.37, "Pd 4d": 0.14, "Ag 4d": 0.034}}, "structure": {"cell": {"a": 14.344, "b": 4.741, "c": 5.429, "beta": 101.46}, "sites": [["Ca", "4i", 0.4203, 0, 0.1951], ["Pd", "2a", 0, 0, 0], ["Ag", "4i", 0.0968, 0, 0.4742], ["Ag", "4i", 0.2006, 0, 0.0651], ["Ag", "4i", 0.296, 0, 0.6324]], "relaxed_in": "r²SCAN", "starting_structure": "a calculated one from the Alexandria database"}, "ground_state": {"method": "r²SCAN", "program": "our DFT code", "energy_above_hull_meV_per_atom": 89, "magnetic_order": "none"}, "notes_on_the_results": {"notes": ["Within 1.5 eV of the Fermi level the density of states, per eV and atom and averaged over about 0.1 eV, is highest (0.48) at the upper end of that range. Within 1.5 eV of the Fermi level it is lowest (0.26) at −0.95 eV.", "The rest of the states lies in shells that aren't named, such as most elements' outer s, or in no orbital, as between the atoms. At the Fermi level it is so large that the named shells are a poor description. Most metals' empty p shells aren't projected on, so their neighbours' counts and shares take in part of that weight."]}, "run_times": {"this_property": ["Our DFT code, r²SCAN single point with density of states, 2 runs (9 atoms, 448 k-points, 2,925-point k-mesh for the density of states): 68 to 78 s each on 16 vCPUs.", "Of these, the runs added for the analysis of the shells (methods run: r²SCAN) used 18 vCPU-minutes.", "Of these, the runs added for the analysis of the Fermi level (methods run: r²SCAN) used 21 vCPU-minutes.", "A calculation may also rest on runs that weren't added for it."]}}